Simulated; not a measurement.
{"step": "CH3F* → CH3* + F*", "face": "CsCl-type RuSi(110)", "about": "Part of a network of reactions for the thermal atomic layer deposition of RuSi on itself. The slab was cut from the crystal at rev-vdW-DF2's lattice (a = 2.931 Å), and is 6.3 Å thick, with its lowest 50% of atoms held and Ru and Si outermost. In rev-vdW-DF2 it had the lowest surface energy of 8 endings of 5 low-index faces that aren't polar, each in its smallest cell, at chemical potentials midway between those of the film's equilibria with its two neighbouring solids. In rev-vdW-DF2's tests of this slab with Cl, CO and an adatom, a finer k-mesh than the energies' moved an energy of adsorption by up to 0.03 eV (1.5%), a wider cell (where the site was the same) by 0.02 eV (1.1%), and more held layers by 0.04 eV (2.2%), where the percentages are of those energies' mean size. The film is taken to be this form of the crystal, though it may grow in another, or be amorphous.", "method": "Plane-wave PAW DFT in our DFT code. rev-vdW-DF2 made the structures and vibrations, from starts that learned potentials proposed, and r²SCAN+rVV10, optB88-vdW and RPBE are single points on those structures. optB88-vdW is close kin to rev-vdW-DF2, so their agreement shows little, and RPBE has no dispersion, so it binds large fragments too weakly. A star marks what is adsorbed. Each fragment is alone in its cell on a clean face, where a film that grows is crowded and rough. Energies are electronic, with no zero-point energy unless they say so. The slab is Ru32Si32, with its lowest 32 atoms held, in a cell of 0.97 nm² by 22.5 Å, with a dipole correction. Its k-mesh is 2×2 shifted for structures and 3×3 for energies, which are extrapolated from a Gaussian smearing of 0.2 eV. Each energy had a search for lower electronic states. rev-vdW-DF2's also tested for a magnet, and the other methods have spin only where it found one. Wavenumbers are with the slab held still, so by the reduced mass the stretch of a bond to one of its atoms is too low, by up to about half where that atom is much the lighter. Reactants and products are each at their lowest found, and apart, from runs that aren't among those timed here. Free molecules and solids were relaxed in rev-vdW-DF2 too, in cells and meshes of their own, and each method has one cutoff for them and the slab. Atoms count as bonded within 1.22 times the sum of their covalent radii plus 0.1 Å, and hollows of different stacking aren't told apart.", "search": "The learned potential PET-MAD began 18 scans and 40 guesses with the bonds half made, and refined the lowest, which it also tried at 24 other places. Another learned potential climbed from 32 copies of the lowest tops. DFT tried 2 of the lowest paths, and a lower one may exist. Moves between sites and conformers are taken to be faster than the step. One calculator jumped between all these structures, which is the likely cause of any warning on its trajectory's energy.", "known_errors": ["Against 15 barriers of small molecules on Ru, Rh, Ir and NiAl, derived from measurements (three are those of functionals that match molecular beams, one of them RPBE), the mean absolute error was 0.41 eV (46% of the mean size) in rev-vdW-DF2, 0.50 (55%) in r²SCAN+rVV10, 0.35 (39%) in optB88-vdW and 0.16 (18%) in RPBE. On average rev-vdW-DF2 put the 7 from the gas 0.56 eV (77%) too low, the 5 splittings on the surface 0.29 eV (31%) too low and the 3 recombinations 0.28 eV (22%) too high. In rev-vdW-DF2, 29 differences between them of over 0.2 eV (0.87 on average) were 58% off, and 86% had the right sign. So rev-vdW-DF2 missed our pass mark (0.2 eV and 25%, with differences under 50% off and 85% right in sign). RPBE met it. Trends between faces are barely tested. No measured case had a halogen, a precursor or a large ligand, or was on Mo or a silicide.", "A random 162 steps were searched again on PET-MAD alone, about three times as hard and from another seed. In rev-vdW-DF2 its top was over 0.1 eV lower (about 14% of a typical barrier) in 24, and that much higher in 11. Only 10 of the lower ones were converged saddles that lead to the products, and those were at most 0.5 eV lower.", "As a test of the program alone, VASP made r²SCAN+rVV10 single points on the same structures for 1099 steps of smaller fragments without spin. Its barriers differed from our DFT code's by a mean 0.004 eV (0.6% of their mean size), and by at most 0.03."], "outcome": "The top is a saddle that was converged on DFT's forces, with a negative curvature along its mode. DFT relaxations from its two sides gave the structures before and after it. Those could stop at 0.05 eV/Å, so either may be a shelf and no true minimum.", "top_above_the_reactants_eV": {"rev-vdW-DF2": 1.04, "r²SCAN+rVV10": 1.18, "optB88-vdW": 0.93, "RPBE": 1.1, "range": "0.25 eV, 24% of their mean size (0.25 eV without RPBE)"}, "top_above_the_free_molecule_eV": {"rev-vdW-DF2": 0.83, "r²SCAN+rVV10": 0.87, "optB88-vdW": 0.67, "RPBE": 1.23, "range": "0.56 eV, 62% of their mean size (0.20 eV without RPBE)", "signs": "agree"}, "reaction_energy_eV": {"rev-vdW-DF2": -1.09, "r²SCAN+rVV10": -1.07, "optB88-vdW": -1.2, "RPBE": -0.93, "range": "0.27 eV, 25% of their mean size (0.13 eV without RPBE)", "signs": "agree"}, "rates": {"about": "By transition-state theory, at kT/h over the highest in free energy of the top and the two sides, with no tunnelling, diffusion or count of equivalent paths. Where two fragments meet, a constant is per site, and is to be multiplied by both coverages. The adsorbate's atoms vibrate harmonically on a rigid slab, with imaginary modes and those under 50 cm⁻¹ raised to that, which understates the entropy of what is loosely bound.", "°C": [200, 300, 400], "forward": {"rev-vdW-DF2_zero_point_change_to_the_top_eV": -0.11, "rev-vdW-DF2_prefactor_over_the_top_at_300_°C_per_s": "3.0e+12", "log10_rate_constant_per_s": {"rev-vdW-DF2": [2.5, 4.3, 5.6], "r²SCAN+rVV10": [1.0, 3.1, 4.6], "optB88-vdW": [3.7, 5.3, 6.4], "RPBE": [1.8, 3.8, 5.1], "range": [2.7, 2.2, 1.8], "range_without_RPBE": [2.7, 2.2, 1.8]}}, "backward": {"rev-vdW-DF2_zero_point_change_to_the_top_eV": -0.04, "rev-vdW-DF2_prefactor_over_the_top_at_300_°C_per_s": "3.5e+13", "log10_rate_constant_per_s": {"rev-vdW-DF2": [-8.7, -4.8, -2.0], "r²SCAN+rVV10": [-10.0, -5.8, -2.9], "optB88-vdW": [-8.8, -4.8, -2.1], "RPBE": [-7.7, -3.9, -1.3], "range": [2.3, 1.9, 1.6], "range_without_RPBE": [1.3, 1.0, 0.9]}}, "from_the_gas": {"about": "Of an ideal gas that is trapped at every collision, and then either leaves or takes this step, on 15 sites a nm².", "collisions_per_site_and_s_at_10_Pa": [14000.0, 13000.0, 12000.0], "log10_chance_per_collision": {"rev-vdW-DF2": [-10.0, -8.4, -7.2], "r²SCAN+rVV10": [-10.4, -8.7, -7.5], "optB88-vdW": [-8.3, -7.0, -6.0], "RPBE": [-14.3, -11.9, -10.2], "range": [6.0, 4.9, 4.2], "range_without_RPBE": [2.1, 1.7, 1.5]}}}, "in_rev-vdW-DF2": {"apart": {"CH3F*": "no bond to the slab", "CH3*": "C to 1 Ru", "F*": "F to 1 Si"}, "along_the_path": {"before": {"eV_against_the_top_on_the_structures_mesh": -1.01, "parting_C1–F5_Å": 1.4, "bonded": "no bond to the slab"}, "top": {"eV_against_the_top_on_the_structures_mesh": 0.0, "parting_C1–F5_Å": 1.94, "bonded": "F to 1 Si"}, "after": {"eV_against_the_top_on_the_structures_mesh": -2.08, "parting_C1–F5_Å": 3.0, "bonded": "C to 1 Ru; F to 1 Si"}}, "at_the_top": {"bonds_to_the_slab_Å": {"F5–Si(s)": [1.77]}, "own_bonds_Å": {"C1–H2": 1.09, "C1–H3": 1.09, "C1–H4": 1.09}, "bader_charge_e": -0.44, "bader_charges_e": {"C1": 0.08, "H2": 0.08, "H3": 0.08, "H4": 0.08, "F5": -0.78}, "work_function_eV": {"clean": 5.14, "with_it": 4.42}, "moment_of_the_cell_μB": 0.35, "largest_move_of_a_slab_atom_Å": 0.47, "wavenumbers_cm-1": "468i 24i 50 70 104 147 355 646 660 994 1367 1371 3021 3192 3212", "structure_Å": "C1 0.00 0.00 3.50; H2 -0.67 -0.43 4.24; H3 0.32 1.03 3.62; H4 0.60 -0.66 2.88; F5 -1.43 0.37 2.24; Si(s) -1.35 0.32 0.47"}}, "notes": ["In RPBE the reactant lies above the free molecule at this structure, so that method's rates here mean little.", "No barrier was sought between the gas and its adsorbed state."], "run_times": ["a search for a fragment's poses with the learned potential PET-MAD (69 atoms): 114 s on 16 vCPUs (Intel Xeon).", "a search for a step's saddles with the learned potential PET-MAD (69 atoms): 2,275 s on 16 vCPUs (Intel Xeon).", "rev-vdW-DF2 search for a saddle and its ends in our DFT code, with the learned potential PET-MAD choosing the steps, 3 runs (69 atoms): 320 to 1,337 s each on 16 vCPUs (AMD EPYC, Intel Xeon).", "rev-vdW-DF2 relaxation of a slab in our DFT code (64 atoms): 22 s on 16 vCPUs (AMD EPYC).", "rev-vdW-DF2 single point on a slab in our DFT code, with a search for lower electronic states, 4 runs (64 to 69 atoms): 13 to 391 s each on 16 vCPUs (AMD EPYC, Intel Xeon).", "r²SCAN+rVV10 single point on a slab in our DFT code, with a search for lower electronic states, 3 runs (64 to 69 atoms): 57 to 315 s each on 16 vCPUs (AMD EPYC, Intel Xeon).", "optB88-vdW single point on a slab in our DFT code, with a search for lower electronic states, 3 runs (64 to 69 atoms): 25 to 213 s each on 16 vCPUs (AMD EPYC, Intel Xeon).", "RPBE single point on a slab in our DFT code, with a search for lower electronic states, 3 runs (64 to 69 atoms): 15 to 158 s each on 16 vCPUs (AMD EPYC, Intel Xeon).", "searches for saddles and their ends with a learned potential, and not DFT (69 atoms): 10 s on one shared H100.", "rev-vdW-DF2 force constants of an adsorbate by finite differences in our DFT code, 2 runs (69 atoms): 320 to 663 s each on 16 vCPUs (AMD EPYC)."]}